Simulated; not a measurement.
{"formula": "VO", "space_group": "Pmmn", "property": "the gap in a hybrid made for molecules, with unscreened exchange at long range", "method": {"name": "a long-range corrected hybrid, starting from the crystal as relaxed in r²SCAN+U (U = 1 eV on V)", "program": "dft", "settings": {"hybrid": "LC-wPBE"}, "run_in": "LC-ωPBE", "as_run": ["The DFT code calculated the crystal as relaxed in r²SCAN+U, with no atom moved and in its magnetic order, in LC-ωPBE, which has no exact exchange at short range and 100% at long range, on PBE."], "in_general": "CAM-B3LYP (Yanai et al., 2004) and LC-ωPBE (Vydrov and Scuseria, 2006) lack a crystal's screening. Spin–orbit coupling and zero-point motion are left out. Allowing for those, in our tests CAM-B3LYP's gaps were 1 to 3 eV too wide in semiconductors and main-group oxides, and LC-ωPBE's 4 to 5, reaching 5 and 7 with partly filled d shells. CAM-B3LYP was within about 1 eV in alkali halides and alkaline-earth fluorides. The DFT code gives the levels and the moments. Our own scripts find the band edges, taking levels between the k-mesh's points from a like hybrid of shorter range.", "caveats": ["Real VO has many of both its V and its O sites empty. This is the ideal structure, with none empty."]}, "notes": ["The DFT code calculated the crystal as relaxed in r²SCAN+U, with no atom moved and in its magnetic order, in LC-ωPBE, which has no exact exchange at short range and 100% at long range, on PBE."], "structure": {"origin_choice": 2, "cell": {"a": 3.149, "b": 4.299, "c": 2.958}, "sites": [["V", "2a", 0.25, 0.25, 0.2146], ["O", "2b", 0.25, 0.75, 0.2819]], "relaxed_in": "r²SCAN+U (U = 1 eV on V)", "starting_structure": "a calculated one from the Materials Project"}, "values": {"band_gap_by_LC-ωPBE_in_eV": 9.06}, "notes_on_the_results": {"notes": ["Band gap (LC-ωPBE): 9.06 eV, indirect. The least direct gap is 9.44 eV. That is in the zone of the magnetic cell, which is twice as large as the crystal's primitive cell and folds its bands. r²SCAN+U's own gap is 2.28 eV, and its least direct gap is 2.69 eV.", "Moments in LC-ωPBE: V 2.21 (2.17 before) μB, with a net moment of 0.00 μB per formula unit."]}, "run_times": {"this_calculation": ["LC-ωPBE single point (8 atoms, 108 k-points, spin-polarised): 2.8 min on 16 vCPUs (Intel Xeon).", "The DFT code, double-range-separated hybrid single point with band energies (8 atoms, 108 k-points, bands at 13 k-points, spin-polarised): 2.6 min on 16 vCPUs (AMD EPYC).", "Together these used 87 vCPU-minutes."]}}